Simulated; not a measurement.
{"formula": "V3Ru2Rh", "space_group": "P4/mmm", "property": "Bader charges", "method": {"name": "r²SCAN, with Bader's analysis of the density", "program": "our DFT code", "known_error": "In our tests on over 100 crystals, our DFT code's and VASP's mean charges of an element differed by 0.01 e in the median, and by about 0.3 e at most, in perchlorates, where our DFT code's match a calculation with all the electrons."}, "notes": ["A Bader charge is not an oxidation state: in a salt it's usually smaller, and in an alloy it also counts how the atoms share the space.", "Our own script averages the atoms' charges, and gives any maximum of the density on a bond between two like atoms of a non-metal or metalloid to those atoms.", "Electrons between the atoms, as in an electride, count as an atom's unless the density has a maximum there.", "The remaining notes are on the crystal's structure and ground state.", "r²SCAN can give a metal moments that are too large, or that the real one lacks, and can choose the wrong order."], "structure": {"cell": {"a": 3.011, "c": 9.007}, "sites": [["V", "1a", 0, 0, 0], ["V", "2g", 0, 0, 0.3293], ["Ru", "2h", 0.5, 0.5, 0.1641], ["Rh", "1d", 0.5, 0.5, 0.5]], "relaxed_in": "r²SCAN", "starting_structure": "a calculated one from the Alexandria database"}, "values": {"mean_charges_e": {"V": 1.12, "Ru": -1.11, "Rh": -1.14}, "mean_basin_volumes_Å3": {"V": 9.4, "Ru": 17.7, "Rh": 17.9}}, "ground_state": {"method": "r²SCAN", "program": "our DFT code", "energy_above_hull_meV_per_atom": 64, "magnetic_order": "ferromagnetic"}, "run_times": {"this_property": ["Our DFT code, r²SCAN single point with Bader charges (6 atoms, 1,024 k-points, spin-polarised): 42 s on 4 vCPUs (AMD EPYC)."]}}